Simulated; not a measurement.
{"formula": "RbBa2PuO6", "space_group": "P2_1/c", "property": "magnetic ground state among collinear orders", "method": {"name": "r²SCAN", "program": "dft", "known_error": "On compounds of Ce, Yb and the actinides in our tests, it told rightly whether a magnet has a net moment or is an antiferromagnet in 29 of 41, and gave moments to 30 of 43 that have no magnetic order."}, "notes": ["The moments are spins alone, and a site's is that within a sphere whose radius is about 0.4 of its atom's shortest bond.", "A label such as O1 counts that element's sites, in the structure's order.", "The values with spin–orbit coupling rest on a further run, with no atom moved and the spins started along c. All the others leave it out. A small change in an actinide's spin doesn't show that the coupling matters little.", "A partly filled 5f shell has several states in r²SCAN, and a calculation can end in one that is up to 0.1 eV per atom above the lowest, with another gap and another ranking of the magnetic orders.", "The moments on plutonium are the spins alone, without the orbital moment, which opposes the spin and is usually as large or larger. The real moments on plutonium, and their order, may be quite different, or they may vanish.", "r²SCAN puts the filled 5f levels of plutonium too high and the empty ones too low, so the real gap may be much wider than r²SCAN's, as it was by 1.5 to 2 eV in our tests of three dioxides.", "With spin–orbit coupling a gap in r²SCAN is usually too narrow, so it needn't be nearer the real one than the gap without."], "caution": "Some of these results are doubtful; see the notes after them.", "structure": {"cell": {"a": 6.255, "b": 6.626, "c": 10.819, "beta": 124.26}, "sites": [["Rb", "2a", 0, 0, 0], ["Ba", "4e", 0.2255, 0.0466, 0.7404], ["Pu", "2d", 0.5, 0, 0.5], ["O", "4e", 0.2016, 0.1609, 0.4637], ["O", "4e", 0.2582, 0.74, 0.91], ["O", "4e", 0.416, 0.0788, 0.2982]], "relaxed_in": "r²SCAN", "starting_structure": "a calculated one from the Alexandria database"}, "values": {"magnetic_order": "ferromagnetic", "kind_of_order_is_decided_in_this_method": false, "net_moment_μB_per_formula_unit": 1.0, "magnetisation_T": 0.063, "site_moments_μB": {"Pu": 1.17, "O1": -0.06, "O2": -0.07, "O3": -0.06}, "with_spin_orbit": {"sizes_of_spin_moments_μB": {"Pu": 1.08}, "net_spin_moment_μB_per_formula_unit": 0.97}, "without_it_on_the_same_k_points": {"sizes_of_spin_moments_μB": {"Pu": 1.17}, "net_spin_moment_μB_per_formula_unit": 1.0}, "list_of_orders": [{"order": "spins opposed in none of the Pu–Pu pairs at 6.25 Å, half at 6.34 Å and all at 6.63 Å", "energy_meV_per_magnetic_atom": -0.1}, {"order": "spins opposed in all of the Pu–Pu pairs at 6.25 Å, none at 6.34 Å and none at 6.63 Å", "energy_meV_per_magnetic_atom": -0.1}, {"order": "parallel spins", "energy_meV_per_magnetic_atom": 0}, {"order": "spins opposed in all of the Pu–Pu pairs at 6.25 Å, half at 6.34 Å and none at 6.63 Å", "energy_meV_per_magnetic_atom": 0.0}]}, "ground_state": {"method": "r²SCAN", "program": "dft", "energy_above_hull_meV_per_atom": 0}, "notes_on_the_results": {"notes": ["By their coarse meshes of k-points, the list's energies can be several meV off.", "The lowest orders that were compared lie within 1 meV per magnetic atom of each other, so in this method the crystal would order only below about 10 K, if at all, unless other pairs of spins couple more strongly.", "The magnetic order is undecided, since the lowest states are too close to rank with confidence. One of them has opposed spins and no net moment, and the values are for another.", "This is the lowest state found from nine collinear starts. The list's distances and energies, per Pu, are from rougher runs with fewer k-points, on the structure relaxed from parallel spins. With the full k-points, and relaxed only where that promised a gain, the best other state lies within 0.1 meV per Pu of it. The gap depends on the order: in r²SCAN and on the same k-points, another state, with opposed spins and no net moment, has a gap that is 0.06 eV wider. The list leaves out further states, from 0.0 up."]}}